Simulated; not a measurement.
{"formula": "LiAg2RhBr6", "space_group": "R3", "property": "relaxed structure and formation energy", "method": {"name": "r²SCAN+rVV10", "program": "dft"}, "notes": ["A learned potential took the relaxation's first steps, and DFT finished it. No distortion of lower symmetry was looked for, except any that an order of spins or orbitals brings, so the crystal may be unstable against one.", "The hull is built from a list of measured and predicted phases of these elements, in the same method. Most of those were relaxed by a learned potential and then loosely by DFT, which in a few left the potential's cell as it was.", "In our tests the cohesive energies of 22 transition metals missed by 0.4 eV per atom on average, and a compound carries its elements' errors in proportion.", "A label such as Ag1 counts that element's sites, in the structure's order.", "The formation energy is relative to bcc Li, fcc Ag, fcc Rh and solid Br₂.", "Our list of phases has no other structure of this formula, so none was compared.", "r²SCAN+rVV10 puts Cu's and Ag's filled d levels too high, so such a compound's gap is typically 1 to 2 eV too narrow, and can close."], "values": {"formation_energy_eV_per_atom": -0.708, "energy_above_hull_meV_per_atom": 39, "cohesive_energy_eV_per_atom": 2.98, "band_gap_eV": 1.32, "gap_is_direct": false, "least_direct_gap_eV": 1.37, "density_g_per_cm3": 5.32, "volume_Å3_per_atom": 25.11, "magnetic_order": "none", "dimensions_of_bonding": 3, "is_polar": true, "nearest_neighbours_Å": {"Rh–Br": 2.5, "Li–Br": 2.63, "Ag–Br": 2.78}, "neighbours": {"Li": "6 Br (3 at 2.63 and 3 at 2.89 Å) and 1 Ag at 3.01 Å [LiBr₆ octahedron, uneven bonds, angles 79 to 97°]", "Ag1": "6 Br (3 at 2.78 and 3 at 2.87 Å) and 1 Li at 3.01 Å [AgBr₆ octahedron, angles 76 to 97°]", "Ag2": "6 Br (3 at 2.78 and 3 at 2.86 Å) [AgBr₆ octahedron, angles 80 to 101°]", "Rh": "6 Br (3 at 2.50 and 3 at 2.52 Å) [RhBr₆ octahedron]", "Br1": "1 Rh at 2.50 Å, 2 Ag at 2.78 and 2.86 Å and 1 Li at 2.89 Å", "Br2": "1 Rh at 2.52 Å, 1 Li at 2.63 Å and 2 Ag at 2.78 and 2.87 Å"}, "shortest_distances_of_other_pairs_Å": {"Ag–Rh": 3.52, "Li–Rh": 3.9}, "lowest_mixture_of_other_formulas": [{"formula": "AgBr", "space_group": "Fm-3m", "share_of_atoms": 0.4, "formation_energy_eV_per_atom": -0.436, "structure_is_from": "the Materials Project"}, {"formula": "RhBr3", "space_group": "C2/m", "share_of_atoms": 0.4, "formation_energy_eV_per_atom": -0.563, "structure_is_from": "the Materials Project"}, {"formula": "LiBr", "space_group": "Fm-3m", "share_of_atoms": 0.2, "formation_energy_eV_per_atom": -1.736, "structure_is_from": "the Materials Project"}], "energy_above_that_mixture_meV_per_atom": 39}, "structure": {"cell": {"a": 6.75, "c": 19.089}, "sites": [["Li", "3a", 0, 0, 0], ["Ag", "3a", 0, 0, 0.1575], ["Ag", "3a", 0, 0, 0.6634], ["Rh", "3a", 0, 0, 0.3417], ["Br", "9b", 0.0273, 0.3687, 0.0842], ["Br", "9b", 0.044, 0.6885, 0.9304]], "relaxed_in": "r²SCAN+rVV10", "before_relaxation": {"source": "a calculated one from the Alexandria database", "space_group": "R3", "cell": {"a": 6.868, "c": 19.844}, "sites": [["Li", "3a", 0, 0, 0], ["Ag", "3a", 0, 0, 0.1608], ["Ag", "3a", 0, 0, 0.6708], ["Rh", "3a", 0, 0, 0.3415], ["Br", "9b", 0.0333, 0.3603, 0.0806], ["Br", "9b", 0.0421, 0.6773, 0.9327]]}}, "notes_on_the_results": {"notes": ["Through its 6 Br, Li shares a face with 1 Ag, edges with 3 Ag and 3 Rh, and corners with 3 Ag. Through its 6 Br, Ag1 shares faces with 1 Li and 1 Rh, and corners with 3 Li, 6 Ag (Ag–Br–Ag 123 to 129°) and 3 Rh. Through its 6 Br, Ag2 shares edges with 3 Li and 3 Rh, and corners with 6 Ag (Ag–Br–Ag 123 to 129°). Through its 6 Br, Rh shares a face with 1 Ag, edges with 3 Li and 3 Ag, and corners with 3 Ag.", "No moments survive from a start with parallel spins.", "The band gap is indirect, from the zone-boundary point k = (0, 0.5, 1) to a point near k = (0.43, −0.22, 0.86). At their nearest, the two edges' k-points lie 0.28 Å⁻¹ apart. The least direct gap lies at the zone-boundary point k = (0, 0.5, 1). Here k is in the reciprocal axes of the conventional cell."], "on_the_method": {"known_error": "On compounds with a large volume per atom in our tests, it missed measured formation enthalpies by 0.06 eV per atom and volumes by 1.7% on average. Its competing phases and elements may have used any of our builds. Put on one zero, their energies agreed within 0.13 meV per atom in nine of ten, but about one magnetic run in fifty ended in another state."}}, "run_times": {"relaxation_and_ground_state": ["The learned potential PET-MAD, first guess at the structure, which DFT may not use (10 atoms): 10 s on 4 vCPUs (AMD EPYC).", "r²SCAN+rVV10 single point, 2 runs (10 atoms): 24 s (50 k-points, spin-polarised) and 32 s (196 k-points) on 4 vCPUs (Intel Xeon).", "r²SCAN+rVV10 relaxation (10 atoms, 50 k-points, 6 steps): 7 s on 16 vCPUs (Intel Xeon).", "r²SCAN+rVV10 single point with band energies, 3 runs (10 atoms, 50 k-points): from 21 s (bands at 15 k-points) to 27 s (bands at 25 k-points) on 4 vCPUs (Intel Xeon), summing to 72 s.", "Together these used 11 vCPU-minutes."]}}